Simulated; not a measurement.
{"formula": "Ca2Pt7GaP3", "space_group": "I-4m2", "property": "orbital make-up of the electronic states", "method": {"name": "r²SCAN, with Löwdin's projections of the states", "program": "our DFT code", "known_error": "In our tests on 61 crystals, our DFT code and VASP agreed within 0.05 eV on a centre and 1 point on a share nine times in ten, but another choice of orbitals often changes a share by 10 to 60% of itself, and typically moves a centre by 0.1 eV, or by 0.3 for an early metal's d and 0.7 for a metal's p."}, "notes": ["Our DFT code projects the states on free atoms' orbitals, made orthogonal by Löwdin's method, and our own script averages over energy, so counts and shares are approximate.", "A shell's centre is the mean energy of the middle 80% of its filled states, over all its element's atoms, and its marks are the means around their 10% and 90% points. Its count includes its share of the bonds, so a formally empty shell has one too.", "Energies are from the Fermi level, and states are counted down to −12 eV, or −17 for Ga 4s, Ga 4p and P 3p. A shell may have gaps between its marks, so its centre is a mean and needn't be a level. Weight in a distant band can pull a mark far out, and the centre too.", "Densities of states are of both spins, and are converged to about 5%, except beside narrow peaks and in dips. Those at the Fermi level are averaged over about 0.1 eV, so beside a steep edge they take in its tail.", "The rest of the states lies in shells that aren't named, such as most elements' outer s, or in no orbital, as between the atoms. Most metals' empty p shells aren't projected on, so their neighbours' counts and shares take in part of that weight.", "The empty d shell of Ca is projected on for the shares, and not for the counts.", "The d shell of Ca is wide enough to take in part of the neighbours' states, so its weight at the Fermi level can be too high.", "These states are calculated without spin–orbit coupling, which would split Pt 5d."], "structure": {"cell": {"a": 4.009, "c": 27.098}, "sites": [["Ca", "4e", 0, 0, 0.3335], ["Pt", "2a", 0, 0, 0], ["Pt", "4e", 0, 0, 0.2065], ["Pt", "4f", 0, 0.5, 0.0724], ["Pt", "4f", 0, 0.5, 0.5745], ["Ga", "2b", 0, 0, 0.5], ["P", "2c", 0, 0.5, 0.25], ["P", "4e", 0, 0, 0.1224]], "relaxed_in": "r²SCAN", "starting_structure": "a calculated one, made by putting other elements into a structure from the Materials Project or the Crystallography Open Database and relaxing it with the learned potential PET-OMat"}, "values": {"filled_shells": {"Pt 5d": {"electrons_per_atom": 8.9, "centre_eV": -3.94, "lower_mark_eV": -6.5, "upper_mark_eV": -1.8}, "Ga 4s": {"electrons_per_atom": 1.3, "centre_eV": -7.26, "lower_mark_eV": -9.7, "upper_mark_eV": -1.4}, "Ga 4p": {"electrons_per_atom": 2.2, "centre_eV": -4.99, "lower_mark_eV": -7.9, "upper_mark_eV": -1.7}, "P 3p": {"electrons_per_atom": 3.9, "centre_eV": -5.02, "lower_mark_eV": -7.5, "upper_mark_eV": -1.0}}, "states_at_the_fermi_level_per_eV_per_atom": 0.31, "mean_states_per_eV_per_atom_in_ranges_from_the_fermi_level": {"−1.5 to 0 eV": 0.4, "−0.3 to 0 eV": 0.27, "0 to 0.3 eV": 0.34, "0 to 1.5 eV": 0.35}, "shares_at_the_fermi_level_percent": {"Pt 5d": 54, "P 3p": 22, "Ca 3d": 7, "Ga 4p": 3, "Ga 4s": 1, "the rest": 12}, "states_at_the_fermi_level_per_eV_per_atom_of_its_element": {"Ca 3d": 0.14, "Pt 5d": 0.32, "Ga 4s": 0.049, "Ga 4p": 0.12, "P 3p": 0.3}}, "ground_state": {"method": "r²SCAN", "program": "our DFT code", "energy_above_hull_meV_per_atom": 0, "magnetic_order": "none"}, "notes_on_the_results": {"notes": ["Within 1.5 eV of the Fermi level the density of states, per eV and atom and averaged over about 0.1 eV, is highest (0.74) at −1.45 eV. Within 1.5 eV of the Fermi level it is lowest (0.25) at −0.20 eV."]}, "run_times": {"this_property": ["Our DFT code, r²SCAN single point with density of states, 2 runs (13 atoms, 9×9×9 k-mesh, 17×17×17 k-mesh for the density of states): 97 s to 1.7 min each on 16 vCPUs (AMD EPYC).", "Of these, the runs added for the analysis of the shells (methods run: r²SCAN) used 28 vCPU-minutes.", "Of these, the runs added for the analysis of the Fermi level (methods run: r²SCAN) used 26 vCPU-minutes.", "A calculation may also rest on runs that weren't added for it."]}}